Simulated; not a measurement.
{"formula": "Y4Ta2Ge3C3", "space_group": "C2/c", "property": "electric field gradients and quadrupole couplings", "method": {"name": "r²SCAN", "program": "dft", "known_error": "In our tests on 74 crystals, 83 quadrupole couplings of various elements lay typically 10% from the measured ones, and within 25% four times in five, though small ones can be far off."}, "notes": ["The gradients are for atoms at rest. Vzz is the tensor's principal value of largest size. A coupling is the size of eQVzz/h, for the isotope's tabulated quadrupole moment Q (Stone, IAEA, INDC(NDS)-0833, 2021). A site's number counts its element's sites in the structure's order.", "Spin–orbit coupling is left out, which can move the gradients at and beside Ta. In our tests it moved some heavy elements' by next to nothing, and Bi's in Bi₂Se₃ by over half."], "caution": "Some of these results are doubtful; see the notes after them.", "structure": {"cell": {"a": 10.33, "b": 6.011, "c": 14.246, "beta": 104.75}, "sites": [["Y", "8f", 0.1189, 0.0734, 0.103], ["Y", "8f", 0.2087, 0.0898, 0.397], ["Ta", "8f", 0.0626, 0.4115, 0.9243], ["Ge", "4e", 0, 0.8363, 0.25], ["Ge", "8f", 0.1266, 0.46, 0.2471], ["C", "4c", 0.25, 0.25, 0], ["C", "8f", 0.0742, 0.2775, 0.5002]], "relaxed_in": "r²SCAN", "starting_structure": "a calculated one from the Open Quantum Materials Database"}, "values": {"sites": {"Y1": {"Vzz_1e21_V_per_m2": 2.78, "asymmetry": 0.96}, "Y2": {"Vzz_1e21_V_per_m2": 2.49, "asymmetry": 0.84}, "Ta": {"Vzz_1e21_V_per_m2": 12.9, "asymmetry": 0.21, "isotope": "181Ta", "quadrupole_coupling_size_MHz": 991, "highest_NQR_line_MHz": 211}, "Ge1": {"Vzz_1e21_V_per_m2": -15.2, "asymmetry": 0.11, "Vzz_axis": "at 90° to its shortest bond (to Ge)", "isotope": "73Ge", "quadrupole_coupling_size_MHz": 71.8, "highest_NQR_line_MHz": 12.0}, "Ge2": {"Vzz_1e21_V_per_m2": -15.6, "asymmetry": 0.03, "Vzz_axis": "at 89° to its shortest bond (to Ge)", "isotope": "73Ge", "quadrupole_coupling_size_MHz": 74.1, "highest_NQR_line_MHz": 12.3}, "C1": {"Vzz_1e21_V_per_m2": -0.97, "asymmetry": 0.08}, "C2": {"Vzz_1e21_V_per_m2": 0.71, "asymmetry": 0.33}}}, "ground_state": {"method": "r²SCAN", "program": "dft", "energy_above_hull_meV_per_atom": 97, "magnetic_order": "none"}, "notes_on_the_results": {"notes": ["By Löwdin's projections, Ge1's p orbital along the axis of Vzz holds 1.21 electrons, and the two across it 0.90 each on average; Ge2's p orbital along the axis of Vzz holds 1.21 electrons, and the two across it 0.89 each on average. These counts move charge from anions to cations, so they compare only between sites with like neighbours, and to about 0.03 electron. In our tests such counts followed large changes of a gradient, but not always those of about 10%.", "At Y1, Y2, Ta, C1 and C2, a coarser mesh of k-points may change the gradient by up to a quarter, or by 0.04 × 10²¹ V/m² where it is small.", "Where the asymmetry is near 1, Vzz's sign and axis say little."]}, "run_times": {"this_property": ["r²SCAN single point with electric field gradients, 2 runs (24 atoms): 34 s (243 k-points) and 53 s (484 k-points) on 16 vCPUs (Intel Xeon).", "r²SCAN single point (24 atoms, 243 k-points): 69 s on 16 vCPUs (Intel Xeon).", "Together these used 42 vCPU-minutes."]}}